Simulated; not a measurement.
{"formula": "C18H13N3O3", "space_group": "P-1", "property": "band gap", "method": {"name": "HSE06, without phonons or spin–orbit coupling, but for the values that name the coupling", "program": "dft", "known_error": ""}, "notes": ["Coordinates of k are in the reciprocal axes of the conventional cell."], "values": {"band_gap_eV": 1.83, "gap_type": "direct", "valence_top_at": "zone-boundary point k = (0.5, 0.5, 0)", "conduction_bottom_at": "zone-boundary point k = (0.5, 0.5, 0)", "least_direct_gap_eV": 1.83, "band_gap_with_spin_orbit_eV": 1.83}, "structure": {"cell": {"a": 7.01, "b": 7.857, "c": 14.589, "alpha": 80.85, "beta": 85.69, "gamma": 62.08}, "sites": [["C", "2i", 0.1545, 0.0743, 0.2331], ["C", "2i", 0.1647, 0.9347, 0.1802], ["C", "2i", 0.1746, 0.0312, 0.3275], ["C", "2i", 0.1992, 0.7487, 0.2232], ["C", "2i", 0.2025, 0.8488, 0.3748], ["C", "2i", 0.2119, 0.7058, 0.3229], ["C", "2i", 0.2189, 0.8087, 0.4724], ["C", "2i", 0.2263, 0.6055, 0.1674], ["C", "2i", 0.2306, 0.5293, 0.3726], ["C", "2i", 0.2357, 0.6357, 0.5186], ["C", "2i", 0.2475, 0.5282, 0.9444], ["C", "2i", 0.2402, 0.4958, 0.4682], ["C", "2i", 0.2669, 0.4305, 0.7905], ["C", "2i", 0.2742, 0.3833, 0.8876], ["C", "2i", 0.2878, 0.2962, 0.7346], ["C", "2i", 0.3054, 0.1975, 0.9276], ["C", "2i", 0.3189, 0.1135, 0.7765], ["C", "2i", 0.3289, 0.0617, 0.8725], ["H", "2i", 0.1334, 0.2131, 0.196], ["H", "2i", 0.1628, 0.8665, 0.0613], ["H", "2i", 0.1683, 0.1372, 0.3688], ["H", "2i", 0.2187, 0.9162, 0.5106], ["H", "2i", 0.2242, 0.6704, 0.9096], ["H", "2i", 0.2391, 0.4166, 0.3359], ["H", "2i", 0.2608, 0.4591, 0.199], ["H", "2i", 0.2509, 0.6072, 0.5935], ["H", "2i", 0.248, 0.5725, 0.7596], ["H", "2i", 0.2548, 0.3582, 0.5041], ["H", "2i", 0.2833, 0.3282, 0.6598], ["H", "2i", 0.3077, 0.1623, 1.0023], ["H", "2i", 0.3557, 0.917, 0.9024], ["O", "2i", 0.1414, 0.986, 0.0887], ["O", "2i", 0.3396, 0.0185, 0.6329], ["O", "2i", 0.3745, 0.8092, 0.7551], ["N", "2i", 0.2178, 0.6439, 0.077], ["N", "2i", 0.2493, 0.4907, 0.0338], ["N", "2i", 0.3452, 0.9715, 0.7174]], "relaxed_in": "r²SCAN+rVV10", "starting_structure": "a measured one from the Crystallography Open Database"}, "ground_state": {"method": "r²SCAN+rVV10", "program": "dft", "energy_above_hull_meV_per_atom": 329, "band_gap_eV": 1.22, "magnetic_order": "none"}, "notes_on_the_results": {"notes": ["The conduction bands are as low at the zone-boundary point k = (0.5, 0.5, 0.5), to within 0.01 eV.", "Spin–orbit coupling doesn't change the gap in r²SCAN on this structure, and so is taken not to change HSE06's.", "The remaining notes are on the crystal's structure and ground state.", "Its volume ends 8% smaller than in the measured structure from which it began. The calculation leaves out thermal and zero-point expansion."]}, "run_times": {"this_property": ["HSE06 single point with band energies (74 atoms, 18 k-points, bands at 8 k-points): 67 s on 32 vCPUs (Intel Xeon).", "r²SCAN single point, 2 runs (74 atoms): 16 s (18 k-points) and 23 s (72 k-points) on 16 vCPUs.", "r²SCAN single point with band energies, 3 runs (74 atoms, 18 k-points): from 18 s (bands at 64 k-points) to 27 s (bands at 71 k-points) on 16 vCPUs, summing to 66 s.", "r²SCAN+SOC single point with band energies (74 atoms, 18 k-points, with a search for the band edges over many further k-points): 42 s on 16 vCPUs (Intel Xeon).", "Together these used 75 vCPU-minutes.", "Of these, the runs added for a study of the band edges with spin–orbit coupling (methods run: r²SCAN, r²SCAN+SOC) used 39 vCPU-minutes.", "A calculation may also rest on runs that weren't added for it."]}}